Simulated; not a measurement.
{"formula": "CsCo2PuCl8", "space_group": "R32", "property": "relaxed structure and formation energy", "method": {"name": "r²SCAN+U (U = 2.3 eV on Co and 1 eV on Pu)", "program": "dft", "known_error": "On 18 oxides and halides of Np and Pu in our tests, each left out of the fit of its elements' energies, it missed measured formation enthalpies by 0.04 eV per atom on average, but, partly against estimated enthalpies, it put some halides 0.05 to 0.27 too low."}, "notes": ["A learned potential took the relaxation's first steps, and DFT finished it. No distortion of lower symmetry was looked for, except any that an order of spins or orbitals brings, so the crystal may be unstable against one.", "The values with spin–orbit coupling rest on a further run, with no atom moved and the spins started along c. All the others leave it out.", "The hull is built from a list of measured and predicted phases of these elements, in the same method. Most of those were relaxed by a learned potential and then loosely by DFT, which in a few left the potential's cell as it was.", "The energies of the metals with a U, and of O₂, F₂ and Cl₂, each have a shift that is fitted to measured formation enthalpies.", "The density takes Pu's mass number as 244.", "A label such as Cl1 counts that element's sites, in the structure's order.", "The formation energy is relative to bcc Cs, Co's fitted energy, Pu's fitted energy and Cl₂'s fitted energy.", "Our list of phases has no other structure of this formula, so none was compared.", "The moments on plutonium are the spins alone, without the orbital moment, which opposes the spin and is usually as large or larger. The real moments on plutonium, and their order, may be quite different, or they may vanish. With five 5f electrons plutonium's real moment is about 1 μB at most, and with six it is zero, so a larger spin here doesn't mean a larger real moment.", "Plutonium has no stable isotope, so this crystal is radioactive.", "The formation energy isn't corrected for spin–orbit coupling.", "In our tests on five chlorides and bromides, the gap in r²SCAN with a U was up to 1.5 eV too narrow.", "With spin–orbit coupling a gap in r²SCAN+U is usually too narrow, so it needn't be nearer the real one than the gap without.", "r²SCAN+U can choose the wrong magnetic order, or give one to a crystal that really has none."], "caution": "Some of these results are doubtful; see the notes after them.", "values": {"formation_energy_eV_per_atom": -1.685, "energy_above_hull_meV_per_atom": 74, "band_gap_eV": 1.69, "gap_is_direct": true, "least_direct_gap_eV": 1.69, "density_g_per_cm3": 3.62, "volume_Å3_per_atom": 29.74, "magnetic_order": "ferrimagnetic", "kind_of_order_is_decided_in_this_method": false, "net_moment_μB_per_formula_unit": 1.0, "band_gap_with_spin_orbit_eV": 1.27, "dimensions_of_bonding": 3, "is_polar": false, "nearest_neighbours_Å": {"Co–Cl": 2.2, "Pu–Cl": 2.76, "Cs–Cl": 3.71}, "neighbours": {"Cs": "12 Cl (6 at 3.71 and 6 at 3.87 Å) [CsCl₁₂ anticuboctahedron]", "Co": "4 Cl (1 at 2.20 and 3 at 2.30 Å) [CoCl₄ tetrahedron]", "Pu": "6 Cl at 2.76 Å [PuCl₆ trigonal prism]", "Cl1": "1 Co at 2.20 Å and 3 Cs at 3.71 Å", "Cl2": "1 Co at 2.30 Å, 1 Pu at 2.76 Å and 1 Cs at 3.87 Å"}, "lowest_mixture_of_other_formulas": [{"formula": "CsCoCl3", "space_group": "P6_3/mmc", "share_of_atoms": 0.417, "formation_energy_eV_per_atom": -1.607, "structure_is_from": "the Materials Project"}, {"formula": "PuCl3", "space_group": "P6_3/m", "share_of_atoms": 0.333, "formation_energy_eV_per_atom": -2.461, "structure_is_from": "the Materials Project"}, {"formula": "CoCl2", "space_group": "R-3m", "share_of_atoms": 0.25, "formation_energy_eV_per_atom": -1.074, "structure_is_from": "the Materials Project"}], "energy_above_that_mixture_meV_per_atom": 74}, "structure": {"cell": {"a": 6.42, "c": 30}, "sites": [["Cs", "3a", 0, 0, 0], ["Co", "6c", 0, 0, 0.2523], ["Pu", "3b", 0, 0, 0.5], ["Cl", "6c", 0, 0, 0.3257], ["Cl", "18f", 0.0051, 0.3365, 0.1076]], "relaxed_in": "r²SCAN+U (U = 2.3 eV on Co and 1 eV on Pu)", "before_relaxation": {"source": "a calculated one from the Alexandria database", "space_group": "R32", "cell": {"a": 6.461, "c": 31.8}, "sites": [["Cs", "3a", 0, 0, 0], ["Co", "6c", 0, 0, 0.2459], ["Pu", "3b", 0, 0, 0.5], ["Cl", "6c", 0, 0, 0.3148], ["Cl", "18f", 0.0051, 0.3479, 0.1109]]}}, "notes_on_the_results": {"notes": ["Through its 4 Cl, Co shares corners with 3 Pu. Through its 6 Cl, Pu shares corners with 6 Co. That count leaves out Cs.", "The magnetic order is undecided, since the lowest states are too close to rank with confidence.", "Occupations of the d and f shells' natural orbitals, out of 1 for each spin, with U = 2.3 eV on Co and 1 eV on Pu: Co, majority 1.00 × 4, 0.99 and minority 0.99 × 2, 0.13, 0.10 × 2; Pu, majority 0.99 × 5, 0.05 × 2 and minority 0.03 × 2, 0.02 × 3, 0.01 × 2. These 5f orbitals are found without spin–orbit coupling, which would mix them, so the real states are combinations of them.", "The electrons with a U may settle in several states, and this is the lowest that a search found in this cell.", "The band gap is direct, at the zone-boundary point k = (0, 0.5, 1). Both edges of the gap belong to the minority spin. The valence bands are as high at a point near k = (0.33, 0.33, 0), to within 0.01 eV. The conduction bands are as low at the zone-boundary point k = (0.5, 0, 0.5), to within 0.01 eV. Here k is in the reciprocal axes of the conventional cell."]}, "run_times": {"relaxation_and_ground_state": ["The learned potential PET-OMat, first guess at the structure, which DFT may not use (12 atoms): 10 s on 4 vCPUs (Intel Xeon).", "r²SCAN+U single point, 14 runs (spin-polarised): from 36 s (12 atoms, 25 k-points, light settings) to 3.0 min (12 atoms, 36 k-points) on 4 vCPUs (Intel Xeon), summing to 19 min.", "r²SCAN+U single point, 7 runs (spin-polarised): from 19 s (24 atoms, 16 k-points, light settings) to 2.0 min (24 atoms, 98 k-points) on 16 vCPUs, summing to 6.6 min.", "r²SCAN+U search for the lowest filling of the orbitals, 2 runs (12 atoms, 16 k-points, spin-polarised, light settings): 14 s to 4.1 min each on 4 vCPUs.", "r²SCAN+U relaxation (12 atoms, 36 k-points, spin-polarised, 10 steps): 2.9 min on 16 vCPUs (Intel Xeon).", "r²SCAN+U single point with band energies, 2 runs (12 atoms, 196 k-points, spin-polarised): 61 s (bands at 37 k-points) and 68 s (bands at 43 k-points) on 16 vCPUs (Intel Xeon).", "r²SCAN+U single point with band energies (12 atoms, 25 k-points, bands at 12 k-points, spin-polarised): 1.7 min on 4 vCPUs (Intel Xeon).", "r²SCAN+U+SOC single point with band energies, 2 runs (12 atoms, 25 k-points): 1.7 min (bands at 12 k-points) and 6.4 min (with a search for the band edges over many further k-points) on 16 vCPUs (Intel Xeon).", "Together these used 6.9 vCPU-hours."]}}